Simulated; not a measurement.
{"formula": "PbO", "space_group": "Pbcm", "property": "surface energy and band edges", "of": {"face": "(1 0 0)", "termination": "Pb, with O at 0.57 Å beneath it as cut"}, "method": {"name": "r²SCAN+rVV10 on a slab, with HSE06 for the band edges that are marked so", "program": "dft", "known_error": "In our tests on ten faces, ionisation energies were on average 0.4 eV off in HSE06 and 0.8 in r²SCAN, and up to 1.1 and 1.7 too low (MgO), and seven faces' affinities 0.3 and 0.4 eV off on average, and up to 0.9 and 1.2; the surface energy is untested."}, "notes": ["Layers, chains or molecules can stay where the learned potential left them, with forces under the limit, so the outer atoms' moves are unsure.", "The cut breaks no bond between nearest neighbours.", "The slab is bare and stoichiometric. A learned potential (PET-OMat) chose its cut and starting positions, from which r²SCAN+rVV10 relaxed it, with its middle held. A reconstruction may have been missed.", "The remaining notes are on the crystal's structure and ground state.", "The crystal's relaxation began in space group Pca2_1 with 8 atoms in the primitive cell, and ended within 0.03 Å of the higher symmetry of space group Pbcm.", "The gap in r²SCAN+rVV10 is typically 20 to 30% too narrow, by our tests.", "With spin–orbit coupling a gap in r²SCAN+rVV10 is usually too narrow, so it needn't be nearer the real one than the gap without."], "values": {"surface_energy_J_per_m2": 0.19, "cleavage_energy_meV_per_A2": 24.2, "ionisation_energy_eV": 4.98, "electron_affinity_eV": 2.55, "ionisation_energy_hse06_eV": 5.27, "electron_affinity_hse06_eV": 2.31, "gap_at_face_eV": 2.43, "tensile_surface_stress_averaged_over_directions_N_per_m": 0.0, "outer_atoms_move_out_from_slab_middle_A": {"Pb": 0.02}}, "structure": {"cell": {"a": 5.93, "b": 5.508, "c": 4.706}, "sites": [["Pb", "4d", 0.2298, 0.0109, 0.25], ["O", "4d", 0.1329, 0.407, 0.25]], "relaxed_in": "r²SCAN+rVV10", "starting_structure": "a calculated one from the Materials Project", "slab": {"atoms": 32, "thickness_A": 23.7, "surface_cell": {"a": 4.71, "b": 5.51, "gamma": 90.0}}}, "ground_state": {"method": "r²SCAN+rVV10", "program": "dft", "energy_above_hull_meV_per_atom": 0, "magnetic_order": "none"}, "notes_on_the_results": {"notes": ["The values leave out spin–orbit coupling, which takes the crystal's gap from 2.43 to 2.31 eV, and can move both band edges."]}, "run_times": {"this_property": ["The learned potential PET-OMat, first guess at the structure, which DFT may not use (8 atoms): 15 s on 4 vCPUs (AMD EPYC).", "The learned potential PET-OMat, screening and relaxations of candidate slabs, 2 runs (at most 128 atoms): 2.1 min (13 faces) and 2.1 min (1 face) on 16 vCPUs.", "r²SCAN+rVV10 relaxation in a fixed cell, 4 runs (cell with vacuum): from 13 s (24 atoms, 12 k-points, 4 steps) to 38 s (56 atoms, 6 k-points, 4 steps) on 16 vCPUs (AMD EPYC), summing to 96 s.", "r²SCAN+rVV10 single point, 4 runs: from 5 s (8 atoms, 100 k-points) to 36 s (24 atoms, 20 k-points, cell with vacuum) on 4 vCPUs (AMD EPYC), summing to 78 s.", "r²SCAN+rVV10 single point, 4 runs (cell with vacuum): from 15 s (40 atoms, 6 k-points) to 37 s (56 atoms, 8 k-points) on 16 vCPUs, summing to 1.8 min.", "r²SCAN+rVV10 single point with band energies, 2 runs (cell with vacuum): 46 s (32 atoms, 20 k-points, bands at 28 k-points) and 1.8 min (56 atoms, 8 k-points, bands at 22 k-points) on 16 vCPUs.", "r²SCAN+rVV10 single point with band energies, 2 runs (8 atoms, bands at 1 k-point): 8 s (54 k-points) and 9 s (64 k-points) on 4 vCPUs (AMD EPYC).", "HSE06 single point with band energies (8 atoms, 64 k-points, bands at 5 k-points): 15 s on 16 vCPUs (AMD EPYC).", "HSE06 single point, 2 runs (cell with vacuum): 1.8 min (24 atoms, 9 k-points) and 17 min (40 atoms, 6 k-points) on 16 vCPUs (AMD EPYC).", "Together these used 7.9 vCPU-hours.", "These runs were for 2 cuts of its faces together."]}}